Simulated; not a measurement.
{"formula": "Zr2NiN", "space_group": "Cmcm", "property": "orbital make-up of the electronic states", "method": {"name": "r²SCAN, with Löwdin's projections of the states", "program": "our DFT code", "known_error": "In our tests on 61 crystals, our DFT code and VASP agreed within 0.05 eV on a centre and 1 point on a share nine times in ten, but another choice of orbitals often changes a share by 10 to 60% of itself, and typically moves a centre by 0.1 eV, or by 0.3 for an early metal's d and 0.7 for a metal's p."}, "notes": ["Our DFT code projects the states on free atoms' orbitals, made orthogonal by Löwdin's method, and our own script averages over energy, so counts and shares are approximate.", "A shell's centre is the mean energy of the middle 80% of its filled states, over all its element's atoms, and its marks are the means around their 10% and 90% points. Its count includes its share of the bonds, so a formally empty shell has one too.", "What a shell has below the lowest energy that is counted, as in the 2s bands of N, O and F, is left out, so its count can be short.", "Energies are from the Fermi level, and states are counted down to −12 eV. A shell may have gaps between its marks, so its centre is a mean and needn't be a level. Weight in a distant band can pull a mark far out, and the centre too.", "Densities of states are of both spins, and are converged to about 5%, except beside narrow peaks and in dips. Those at the Fermi level are averaged over about 0.1 eV, so beside a steep edge they take in its tail.", "The rest of the states lies in shells that aren't named, such as most elements' outer s, or in no orbital, as between the atoms. Most metals' empty p shells aren't projected on, so their neighbours' counts and shares take in part of that weight."], "values": {"filled_shells": {"Zr 4d": {"electrons_per_atom": 2.8, "centre_eV": -3.03, "lower_mark_eV": -5.6, "upper_mark_eV": -0.5}, "Ni 3d": {"electrons_per_atom": 8.8, "centre_eV": -2.55, "lower_mark_eV": -3.7, "upper_mark_eV": -1.3}, "N 2p": {"electrons_per_atom": 4.1, "centre_eV": -5.02, "lower_mark_eV": -6.2, "upper_mark_eV": -3.6}}, "states_at_the_fermi_level_per_eV_per_atom": 0.48, "mean_states_per_eV_per_atom_in_ranges_from_the_fermi_level": {"−1.5 to 0 eV": 0.49, "−0.3 to 0 eV": 0.45, "0 to 0.3 eV": 0.53, "0 to 1.5 eV": 0.64}, "shares_at_the_fermi_level_percent": {"Zr 4d": 64, "Ni 3d": 19, "N 2p": 5, "the rest": 12}, "states_at_the_fermi_level_per_eV_per_atom_of_its_element": {"Zr 4d": 0.61, "Ni 3d": 0.37, "N 2p": 0.1}}, "structure": {"cell": {"a": 3.349, "b": 20.087, "c": 3.42}, "sites": [["Zr", "4c", 0, 0.0832, 0.25], ["Zr", "4c", 0, 0.3037, 0.25], ["Ni", "4c", 0, 0.458, 0.25], ["N", "4c", 0, 0.1936, 0.25]], "relaxed_in": "r²SCAN", "starting_structure": "a calculated one from the Alexandria database"}, "ground_state": {"method": "r²SCAN", "program": "our DFT code", "energy_above_hull_meV_per_atom": 56, "magnetic_order": "none"}, "repeats": [{"of": "the analysis of the shells", "report": ["Our own script projected VASP's r²SCAN states of our DFT code's structure on free atoms' orbitals, made orthogonal by Löwdin's method, so counts and shares are approximate.", "Filled states per atom, of the shells that this analysis covers, with their centre, and in brackets their mean energies around the 10% and the 90% mark: Zr 4d, 2.8 electrons at −3.03 eV (−5.55 to −0.50); Ni 3d, 8.8 electrons at −2.55 eV (−3.66 to −1.25); N 2p, 4.1 electrons at −5.02 eV (−6.22 to −3.64).", "Energies are from the Fermi level, and states are counted down to −12 eV. A shell may have gaps between its marks, and a little weight in a distant band can pull either one far out."]}, {"of": "the analysis of the Fermi level", "report": ["Our own script projected VASP's r²SCAN states of our DFT code's structure on free atoms' orbitals, made orthogonal by Löwdin's method, so counts and shares are approximate.", "States at the Fermi level, per eV and per atom of each element: Zr 4d 0.595, Ni 3d 0.358 and N 2p 0.100. So the states there are 64% Zr 4d, 19% Ni 3d, 5% N 2p and 12% in other orbitals.", "All the states, of both spins, per eV and atom: 0.466 at the Fermi level. Below it they average 0.449 over 0.3 eV and 0.492 over 1.5 eV, and above it 0.528 and 0.638.", "Within 1.5 eV of the Fermi level, and averaged over about 0.1 eV, that density is highest (0.96) at +1.20 eV. It is lowest (0.32) at −1.15 eV."]}], "notes_on_the_results": {"notes": ["Within 1.5 eV of the Fermi level the density of states, per eV and atom and averaged over about 0.1 eV, is highest (0.96) at +1.20 eV. Within 1.5 eV of the Fermi level it is lowest (0.32) at −1.15 eV."]}, "run_times": {"this_property": ["Our DFT code, r²SCAN single point with density of states (8 atoms, 1,210 k-points, 7,600-point k-mesh for the density of states): 56 s on 16 vCPUs (Intel Xeon)."]}}